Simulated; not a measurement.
{"formula": "Ba2LuCu3O6", "space_group": "P4/mmm", "property": "magnetic ground state among collinear orders", "method": {"name": "r²SCAN", "program": "dft", "known_error": "On insulators without a U in our tests, it told rightly whether a magnet has a net moment or is an antiferromagnet in 124 of 135, missed measured ordered moments by 0.4 μB on average, and gave an order to 9 of 22 that really have none. Its competing phases and elements may have used one too. Put on one zero, their energies agreed within 0.13 meV per atom in nine of ten, but about one magnetic run in fifty ended in another state."}, "notes": ["The moments are spins alone, and a site's is that within a sphere whose radius is about 0.4 of its atom's shortest bond.", "A label such as Cu2 counts that element's sites, in the structure's order.", "r²SCAN binds monovalent Cu in oxides too weakly against divalent Cu and the metal, by about 0.1 eV for each Cu atom in our test against measurement. So it makes Cu₂O unstable against CuO and Cu, though the real one is stable."], "caution": "Some of these results are doubtful; see the notes after them.", "structure": {"cell": {"a": 3.827, "c": 11.887}, "sites": [["Ba", "2g", 0, 0, 0.3048], ["Lu", "1a", 0, 0, 0], ["Cu", "1d", 0.5, 0.5, 0.5], ["Cu", "2h", 0.5, 0.5, 0.1315], ["O", "2h", 0.5, 0.5, 0.3488], ["O", "4i", 0, 0.5, 0.1172]], "relaxed_in": "r²SCAN", "starting_structure": "a measured one from the Crystallography Open Database"}, "values": {"magnetic_order": "antiferromagnetic", "kind_of_order_is_decided_in_this_method": true, "net_moment_μB_per_formula_unit": 0.0, "site_moments_μB": {"Cu2": [0.5, -0.5]}, "list_of_orders": [{"order": "the ground state's order (spins opposed in all of the Cu2–Cu2 pairs at 3.12 Å, all at 3.82 Å and all at 8.81 Å)", "energy_meV_per_magnetic_atom": -61}, {"order": "spins opposed in all of the Cu2–Cu2 pairs at 3.12 Å, all at 3.82 Å and none at 8.81 Å", "energy_meV_per_magnetic_atom": -61}, {"order": "spins opposed in none of the Cu2–Cu2 pairs at 3.12 Å, all at 3.82 Å and all at 8.81 Å", "energy_meV_per_magnetic_atom": -53}, {"order": "spins opposed in none of the Cu2–Cu2 pairs at 3.12 Å, all at 3.82 Å and none at 8.81 Å", "energy_meV_per_magnetic_atom": -53}, {"order": "parallel spins (0.1 μB on Cu)", "energy_meV_per_magnetic_atom": 0}]}, "ground_state": {"method": "r²SCAN", "program": "dft", "energy_above_hull_meV_per_atom": 1}, "notes_on_the_results": {"notes": ["By their coarse meshes of k-points, the list's energies can be several meV off.", "Spins are opposed in all of the Cu2–Cu2 pairs at 3.13 Å and in all at 3.83 Å. The spins form (112) layers 1.3 Å apart, two up and two down. The pairs that O bridges at over 140° are Cu–O–Cu at 3.83 Å (170°), all opposed.", "This is the lowest state found from 12 collinear starts. The list's distances and energies, per magnetic atom, are from rougher runs with fewer k-points, on the structure relaxed from parallel spins. With the two compared states relaxed and with the full k-points, this state lies 64 meV per magnetic atom below the state without moments. The atoms that count as magnetic here are 2/3 of the Cu.", "Without a U, the gap in r²SCAN of a compound with moments on an open d shell can be several times too narrow."]}}